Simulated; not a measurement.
{"series": "CoCp(CO)2* (Cp is cyclopentadienyl, C5H5), on the clean faces of conductors", "what_changes": "the face", "about": "These values are gathered from the members' own records, and the series may have further members that aren't given here. A pair of members is compared in the methods that have both. The methods disagree on it if two put it in opposite orders, each by more than any stated margin, and it's otherwise too close to tell if one is within that margin. Signs are counted likewise. A percentage is null where the mean size is within the margin. Agreement between methods doesn't show that they're right.", "quantities": [{"quantity": "the energy of CoCp(CO)2(g) → CoCp(CO)2*, in eV", "methods_and_checks": ["Plane-wave PAW DFT. rev-vdW-DF2 made the structures and vibrations, from starts that learned potentials proposed, and r²SCAN+rVV10, optB88-vdW and RPBE are single points on those structures. optB88-vdW is close kin to rev-vdW-DF2, so their agreement shows little, and RPBE has no dispersion, so it binds large fragments too weakly. A star marks what is adsorbed. Each fragment is alone in its cell on a clean face, where a film that grows is crowded and rough. Energies are electronic, with no zero-point energy unless they say so. Against 9 binding energies of H, O and small molecules on Ru, Rh and Ir, derived from measurements, the mean absolute error was 0.33 eV (29% of the mean size) in rev-vdW-DF2, 0.49 (43%) in r²SCAN+rVV10, 0.33 (29%) in optB88-vdW and 0.29 (25%) in RPBE. In rev-vdW-DF2, all of them were too strong. RPBE's error is mostly that of NH₃ and two alkanes, which it binds too weakly or not at all. In rev-vdW-DF2, 7 differences between them of over 0.2 eV (0.61 on average) were 25% off, and 100% had the right sign. So rev-vdW-DF2 missed our pass mark (0.2 eV and 25%, with differences under 50% off and 85% right in sign). Trends between faces are barely tested. No measured case had a halogen, a precursor or a large ligand, or was on Mo or a compound. In all 26 whole reactions that were checked against tabulated enthalpies (of metal halides, carbonyls and RuO₄), all four methods put the way from the gaseous precursor to the film too far uphill, by a mean 1.6 to 1.9 eV a molecule (47% to 57% of the mean size). Their spread doesn't show this error, and how it's shared among the steps is unknown."], "members": [{"member": "Co(0001)", "note": "It changes the cell's moment by -2.1 μB in rev-vdW-DF2, but by +0.0 in r²SCAN+rVV10, so their magnetic states may differ.", "rev-vdW-DF2": -2.57, "r²SCAN+rVV10": -2.7, "optB88-vdW": -2.45, "RPBE": -0.46}, {"member": "CoAl(110)", "note": "It had the program's warning on its electronic state: unconfirmed nonmagnetic state.", "rev-vdW-DF2": -2.89, "r²SCAN+rVV10": -3.22, "optB88-vdW": -2.83, "RPBE": -1.26}, {"member": "CoSi(100)", "rev-vdW-DF2": -2.22, "r²SCAN+rVV10": -2.5, "optB88-vdW": -2.27, "RPBE": -0.79}, {"member": "CoSi₂(110)", "rev-vdW-DF2": -1.81, "r²SCAN+rVV10": -2.11, "optB88-vdW": -1.82, "RPBE": -0.28}, {"member": "CoSi₂(111)", "rev-vdW-DF2": -1.32, "r²SCAN+rVV10": -1.62, "optB88-vdW": -1.33, "RPBE": 0.05}], "agreement": {"margin": 0.05, "all methods but RPBE": {"on_each_member's_sign": {"agree": 5, "disagree": 0}, "on_each_pair's_order": {"agree": 10, "disagree": 0}}, "all methods": {"on_each_member's_sign": {"agree": 4, "disagree": 0, "too_close_to_tell": 1}, "on_each_pair's_order": {"agree": 9, "disagree": 1}}, "r²SCAN+rVV10 against rev-vdW-DF2": {"on_each_member's_sign": {"agree": 5, "disagree": 0}, "on_each_pair's_order": {"agree": 10, "disagree": 0}, "mean_difference": -0.268, "mean_absolute_difference_as_percent_of_the_mean_size": 12.4, "mean_absolute_difference_in_changes_between_members_as_percent_of_their_mean_size": 10.8}, "optB88-vdW against rev-vdW-DF2": {"on_each_member's_sign": {"agree": 5, "disagree": 0}, "on_each_pair's_order": {"agree": 10, "disagree": 0}, "mean_difference": 0.022, "mean_absolute_difference_as_percent_of_the_mean_size": 2.3, "mean_absolute_difference_in_changes_between_members_as_percent_of_their_mean_size": 10.5}, "RPBE against rev-vdW-DF2": {"on_each_member's_sign": {"agree": 4, "disagree": 0, "too_close_to_tell": 1}, "on_each_pair's_order": {"agree": 9, "disagree": 1}, "mean_difference": 1.61, "mean_absolute_difference_as_percent_of_the_mean_size": 74.7, "mean_absolute_difference_in_changes_between_members_as_percent_of_their_mean_size": 43.1}}}]}